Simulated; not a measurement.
{"formula": "Sc2ZrAu3", "space_group": "P2/m", "property": "electric field gradients and quadrupole couplings", "method": {"name": "r²SCAN", "program": "dft", "known_error": "These runs use the DFT code's usual PAW data, as the ground state did."}, "notes": ["The gradients are for atoms at rest. Vzz is the tensor's principal value of largest size. A coupling is the size of eQVzz/h, for the isotope's tabulated quadrupole moment Q (Stone, IAEA, INDC(NDS)-0833, 2021). A site's number counts its element's sites in the structure's order.", "Spin–orbit coupling is left out, which can move the gradients at and beside Au. In our tests it moved some heavy elements' by next to nothing, and Bi's in Bi₂Se₃ by over half.", "The gradients are those of the magnetic state, whose order, uneven filling of the orbitals or slight distortion can give a site a gradient or an asymmetry that the structure's symmetry forbids. Where it makes a site's atoms differ, the largest is given. An NQR line leaves out the hyperfine field of that order, which would split it.", "The remaining notes are on the crystal's structure and ground state.", "r²SCAN can give a metal moments that are too large, or that the real one lacks, and can choose the wrong order."], "caution": "Some of these results are doubtful; see the notes after them.", "values": {"sites": {"Sc": {"Vzz_1e21_V_per_m2": -1.13, "asymmetry": 0.07, "isotope": "45Sc", "quadrupole_coupling_size_MHz": 5.99, "highest_NQR_line_MHz": 1.28}, "Zr": {"Vzz_1e21_V_per_m2": -3.05, "asymmetry": 0.33, "isotope": "91Zr", "quadrupole_coupling_size_MHz": 13.0, "highest_NQR_line_MHz": 3.81}, "Au1": {"Vzz_1e21_V_per_m2": -10.3, "asymmetry": 0.62, "Vzz_axis": "at 83° to its shortest bond (to Sc)", "isotope": "197Au", "quadrupole_coupling_size_MHz": 136, "highest_NQR_line_MHz": 72.4}, "Au2": {"Vzz_1e21_V_per_m2": -9.07, "asymmetry": 0.41, "Vzz_axis": "towards a neighbouring Au", "isotope": "197Au", "quadrupole_coupling_size_MHz": 120, "highest_NQR_line_MHz": 61.6}}}, "structure": {"cell": {"a": 4.931, "b": 3.307, "c": 7.431, "beta": 105.12}, "sites": [["Sc", "2m", 0.2946, 0, 0.665], ["Zr", "1a", 0, 0, 0], ["Au", "1e", 0.5, 0.5, 0], ["Au", "2n", 0.2319, 0.5, 0.3362]], "relaxed_in": "r²SCAN", "starting_structure": "a calculated one from the Alexandria database"}, "ground_state": {"method": "r²SCAN", "program": "dft", "energy_above_hull_meV_per_atom": 45, "magnetic_order": "ferromagnetic", "kind_of_order_is_decided_in_this_method": false}, "notes_on_the_results": {"notes": ["By Löwdin's projections in the DFT code, Au1's d orbitals hold 9.57 electrons, and dxy + dx²−y² − (dxz + dyz)/2 − dz² is +0.01, with z along the axis of Vzz; Au2's d orbitals hold 9.58 electrons, and dxy + dx²−y² − (dxz + dyz)/2 − dz² is +0.02, with z along the axis of Vzz. These counts move charge from anions to cations, so they compare only between sites with like neighbours, and to about 0.03 electron. A positive imbalance makes Vzz more positive, but uneven p orbitals, which aren't counted, often outweigh it.", "The gradient at Au1 and Au2 is less sure than the known error says. Those of linear gold(I) were 11 to 38% too small, and those of square-planar gold(III) up to 1.9 mm/s off, most of all where the measured one is near zero.", "At Sc and Zr, a coarser mesh of k-points may change the gradient by up to a quarter, or by 0.04 × 10²¹ V/m² where it is small.", "The remaining notes are on the crystal's structure and ground state.", "The crystal's relaxation began in space group Cmmm with 6 atoms in the primitive cell, and didn't keep that symmetry.", "The magnetic order is undecided, since an order that lay near or below parallel spins in rougher runs has no final run on this structure."]}, "run_times": {"this_property": ["r²SCAN single point with electric field gradients (24 atoms, 480 k-points, spin-polarised): 7.1 min on 16 vCPUs (Intel Xeon).", "r²SCAN single point with electric field gradients on a coarser k-mesh as a check (24 atoms, 200 k-points, spin-polarised): 3.6 min on 16 vCPUs (Intel Xeon).", "r²SCAN single point (24 atoms, 192 k-points, spin-polarised): 3.5 min on 16 vCPUs (AMD EPYC).", "Together these used 3.8 vCPU-hours."]}}